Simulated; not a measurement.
{"formula": "LiTaF6", "space_group": "Fm-3m", "property": "electric field gradients and quadrupole couplings", "method": {"name": "r²SCAN", "program": "dft", "known_error": "In our tests on 74 crystals, 83 quadrupole couplings of various elements lay typically 10% from the measured ones, and within 25% four times in five, though small ones can be far off."}, "notes": ["The gradients are for atoms at rest. Vzz is the tensor's principal value of largest size.", "Spin–orbit coupling is left out, which can move the gradients at and beside Ta. In our tests it moved some heavy elements' by next to nothing, and Bi's in Bi₂Se₃ by over half.", "The remaining notes are on the crystal's structure and ground state.", "The gap of a halide in r²SCAN is typically 25 to 35% too narrow, by our tests.", "With spin–orbit coupling a gap in r²SCAN is usually too narrow, so it needn't be nearer the real one than the gap without."], "structure": {"cell": {"a": 7.823}, "sites": [["Li", "4a", 0, 0, 0], ["Ta", "4b", 0.5, 0.5, 0.5], ["F", "24e", 0.2566, 0, 0]], "relaxed_in": "r²SCAN", "starting_structure": "a calculated one from the Alexandria database"}, "values": {"sites": {"Li": {"Vzz_1e21_V_per_m2": 0.0}, "Ta": {"Vzz_1e21_V_per_m2": 0.0}, "F": {"Vzz_1e21_V_per_m2": 5.24, "asymmetry": 0.0, "Vzz_axis": "along ⟨100⟩ (along its bonds to Li and Ta)"}}}, "ground_state": {"method": "r²SCAN", "program": "dft", "energy_above_hull_meV_per_atom": 0, "magnetic_order": "none"}, "notes_on_the_results": {"notes": ["Among the atoms of F, Vzz lies along 3 different directions.", "By Löwdin's projections, F's p orbital along the axis of Vzz holds 1.82 electrons, and the two across it 1.88 each on average. These counts move charge from anions to cations, so they compare only between sites with like neighbours, and to about 0.03 electron. In our tests an imbalance of under 0.2 electron followed the gradient poorly."]}, "run_times": {"this_property": ["r²SCAN single point with electric field gradients (8 atoms, 7×7×7 k-mesh): 5 s on 4 vCPUs (Intel Xeon).", "r²SCAN single point (8 atoms, 7×7×7 k-mesh): 5 s on 4 vCPUs (Intel Xeon).", "Together these used 40 vCPU-seconds."]}}